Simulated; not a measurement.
{"formula": "CuInI3Br", "space_group": "P1", "property": "band gap", "method": {"name": "HSE06, without phonons or spin–orbit coupling, but for the values that name the coupling", "program": "dft", "known_error": "In our tests on 80 compounds of Cu or Ag, HSE06 missed the measured gap by 0.35 eV on average, and was usually too narrow."}, "notes": ["The change that spin–orbit coupling makes to the gap is from HSE06 made self-consistent with it.", "The remaining notes are on the crystal's structure and ground state.", "r²SCAN binds monovalent Cu in halides too weakly against divalent Cu and the metal, by 0.3 to 0.5 eV for each Cu atom in our tests against measurement. So it makes the real CuCl, CuBr and CuI unstable, and halides with less Cu too stable."], "values": {"band_gap_eV": 2.45, "gap_type": "direct", "valence_top_at": "Γ", "conduction_bottom_at": "Γ", "least_direct_gap_eV": 2.45, "band_gap_with_spin_orbit_eV": 2.25, "least_direct_gap_with_spin_orbit_eV": 2.25}, "structure": {"cell": {"a": 5.999, "b": 6.06, "c": 7.201, "alpha": 114.47, "beta": 113.53, "gamma": 90.4}, "sites": [["Cu", "1a", 0, 0, 0], ["In", "1a", 0.2436, 0.7503, 0.5078], ["I", "1a", 0.3847, 0.3594, 0.2444], ["I", "1a", 0.6381, 0.1468, 0.7668], ["I", "1a", 0.8483, 0.8759, 0.2395], ["Br", "1a", 0.1189, 0.6381, 0.765]], "relaxed_in": "r²SCAN+rVV10", "starting_structure": "a calculated one from the Open Quantum Materials Database"}, "ground_state": {"method": "r²SCAN+rVV10", "program": "dft", "energy_above_hull_meV_per_atom": 23, "band_gap_eV": 1.55, "band_gap_with_spin_orbit_eV": 1.43, "magnetic_order": "none"}, "run_times": {"this_property": ["HSE06 single point with band energies, 2 runs (6 atoms): 25 s (3×3×3 k-mesh, bands at 2 k-points) and 27 s (48 k-points, bands at 6 k-points) on 16 vCPUs (Intel Xeon).", "HSE06+SOC single point with band energies (6 atoms, 3×3×3 k-mesh, bands at 2 k-points): 2.7 min on 16 vCPUs (Intel Xeon).", "Together these used 57 vCPU-minutes."]}}